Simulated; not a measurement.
{"formula": "CaAl12O19", "space_group": "P6_3/mmc", "property": "pair of antisites", "of": {"defect": "Al and Ca on each other's sites", "ends_as": "another defect, in which an exchanged atom lies far from the site that it was given", "charge": 0}, "method": {"name": "r²SCAN supercell, relaxed in a fixed cell", "program": "dft", "known_error": "It wasn't checked against measurement; in seven tests a larger cell changed it by up to 0.34 eV, and may change it by more where the two atoms aren't neighbours or leave their sites."}, "notes": ["Two nearby atoms of unlike elements, from among Al and Ca, were exchanged in a supercell of 192 atoms that repeats every 9.6 Å, and all atoms were relaxed in the fixed cell.", "Only the neutral defect was calculated, though in a crystal with a gap a charged one may cost less.", "An element's sites are numbered in the order in which the structure lists them.", "The remaining notes are on the crystal's structure and ground state.", "The gap in r²SCAN is typically 20 to 30% too narrow, by our tests."], "values": {"energy_to_exchange_two_nearby_atoms_eV": 4.8}, "structure": {"cell": {"a": 5.562, "c": 21.819}, "sites": [["Ca", "2c", "1/3", "2/3", 0.25], ["Al", "2a", 0, 0, 0], ["Al", "2b", 0, 0, 0.25], ["Al", "4f", "1/3", "2/3", 0.5283], ["Al", "4f", "1/3", "2/3", 0.6912], ["Al", "12k", 0.1683, 0.3366, 0.1095], ["O", "4e", 0, 0, 0.1501], ["O", "4f", "1/3", "2/3", 0.0546], ["O", "6h", 0.8184, 0.6368, 0.25], ["O", "12k", 0.155, 0.31, 0.5523], ["O", "12k", 0.4966, 0.9932, 0.1494]], "relaxed_in": "r²SCAN", "starting_structure": "a calculated one from the Materials Project"}, "ground_state": {"method": "r²SCAN", "program": "dft", "energy_above_hull_meV_per_atom": 3, "magnetic_order": "none"}, "notes_on_the_results": {"notes": ["The cheapest pair is Al3–Ca (6.07 Å), whose exchange takes 4.80 eV.", "The exchanged Al ends 1.1 Å from the site that it was given, so the energy is that of what the swap turns into, and not of a plain pair of antisites. The distances that shorten by 0.4 Å or more, to under 3.6 Å, are 1 Al–O from 2.70 to 1.79 Å, 2 Al–O from 2.78 to 1.92 Å, 2 Al–O from 2.70 to 2.08 Å, 3 Al–Al from 3.46 to 2.74 Å, 2 Al–O from 3.88 to 3.27 Å, 1 Al–O from 4.26 to 3.29 Å and 2 more, which may include new bonds. One Al atom moves by 1.1 Å.", "The crystal's gap in r²SCAN is 5.42 eV, and the swap leaves 2.0 empty states in it, about 4.3 eV above the valence band.", "The swap is set against the supercell relaxed without it, which lies 0.04 eV under the undistorted crystal. A learned potential (PET-OMat) gave DFT its first guesses. It also pushed the atoms around this pair to look for other minima, and the lowest that it reached in that way led DFT to the form that counts. Also relaxed: Al3–Ca (5.81 Å), 0.27 eV higher; Al3–Ca (6.07 Å) from its first guess, 0.75 eV higher; Al5–Ca (3.45 Å), 0.79 eV higher. Further pairs were relaxed only with that potential, which puts Al2–Ca (3.21 Å) higher, though it can misrank them, but can't rule out Al1–Ca (6.33 Å) and Al4–Ca (3.46 Å)."]}, "run_times": {"this_property": ["Choice of a supercell: 1 s on 16 vCPUs (AMD EPYC).", "The learned potential PET-OMat, relaxations of a supercell with an antisite pair (192 atoms, 6 defect positions): 3.7 min on 16 vCPUs (Intel Xeon).", "r²SCAN relaxation in a fixed cell, 6 runs (192 atoms, 4 k-points): from 40 s (7 steps) to 89 s (8 steps) on 16 vCPUs (AMD EPYC), summing to 5.5 min.", "r²SCAN single point, 13 runs: from 13 s (64 atoms, 54 k-points) to 6.7 min (192 atoms, 18 k-points) on 16 vCPUs, summing to 18 min.", "r²SCAN single point (64 atoms, 12 k-points): 13 s on 4 vCPUs (AMD EPYC).", "Together these used 7.4 vCPU-hours.", "Its runs, timed or not, include those on the perfect crystal."]}}